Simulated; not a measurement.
{"formula": "Li4Ba3Sb4", "space_group": "Immm", "property": "Bader charges", "method": {"name": "r²SCAN+rVV10, with Bader's analysis of the density", "program": "our DFT code", "known_error": "In our tests on over 100 crystals, our DFT code's and VASP's mean charges of an element differed by 0.01 e in the median, and by about 0.3 e at most, in perchlorates, where our DFT code's match a calculation with all the electrons."}, "notes": ["Sites are numbered by element in the order of the structure's list, and are given only where an element's atoms differ by 0.05 e or more.", "A Bader charge is not an oxidation state: in a salt it's usually smaller, and in an alloy it also counts how the atoms share the space.", "Our own script averages the atoms' charges, and gives any maximum of the density on a bond between two like atoms of a non-metal or metalloid to those atoms.", "Electrons between the atoms, as in an electride, count as an atom's unless the density has a maximum there.", "The values leave out spin–orbit coupling."], "caution": "The crystal's structure or ground state is in some doubt; see the notes after the results.", "values": {"mean_charges_e": {"Li": 0.86, "Ba": 1.25, "Sb": -1.8}, "charges_of_unlike_sites_e": {"Sb1": -1.38, "Sb2": -2.21}, "mean_basin_volumes_Å3": {"Li": 4.2, "Ba": 29.0, "Sb": 52.6}}, "structure": {"cell": {"a": 5.006, "b": 7.627, "c": 16.466}, "sites": [["Li", "8l", 0, 0.3065, 0.3246], ["Ba", "2a", 0, 0, 0], ["Ba", "4j", 0.5, 0, 0.3677], ["Sb", "4h", 0, 0.1854, 0.5], ["Sb", "4i", 0, 0, 0.2131]], "relaxed_in": "r²SCAN+rVV10", "starting_structure": "a calculated one from the Materials Project"}, "ground_state": {"method": "r²SCAN+rVV10", "program": "our DFT code", "energy_above_hull_meV_per_atom": 0, "magnetic_order": "none"}, "notes_on_the_results": {"notes": ["The remaining notes are on the crystal's structure and ground state.", "The ground state's bands, in r²SCAN+rVV10, touch or overlap only slightly, and that functional can close a real gap."]}, "run_times": {"this_property": ["Our DFT code, r²SCAN+rVV10 single point with Bader charges (11 atoms, 320 k-points): 13 s on 16 vCPUs (AMD EPYC)."]}}